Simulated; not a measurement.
{"formula": "Ba2AmSbO6", "space_group": "R-3", "property": "Bader charges", "method": {"name": "r²SCAN, with Bader's analysis of the density", "program": "our DFT code", "known_error": "In our tests on over 100 crystals, our DFT code's and VASP's mean charges of an element differed by 0.01 e in the median, and by about 0.3 e at most, in perchlorates, where our DFT code's match a calculation with all the electrons."}, "notes": ["A Bader charge is not an oxidation state: in a salt it's usually smaller, and in an alloy it also counts how the atoms share the space.", "Our own script averages the atoms' charges, and gives any maximum of the density on a bond between two like atoms of a non-metal or metalloid to those atoms.", "The values leave out spin–orbit coupling.", "The remaining notes are on the crystal's structure and ground state.", "Nearly all the compounds of Am from which the hull is built are copies of like elements' compounds, so a missing competing phase is likelier than usual.", "A partly filled 5f shell has several states in r²SCAN, and a calculation can end in one that is up to 0.1 eV per atom above the lowest, with another gap and another ranking of the magnetic orders. In our tests against measurement, r²SCAN bound trivalent americium too weakly, by about 0.8 eV for each Am atom, and tetravalent by 0.4. So it can make americium divalent where it really isn't.", "The ground state's moments on americium are the spins alone, without the orbital moments that spin–orbit coupling brings. In trivalent americium, the usual kind, the orbital moment cancels the spin, so americium may really have no moment.", "r²SCAN puts the filled 5f levels of americium too high and the empty ones too low, so the real gap may be much wider than r²SCAN's, as it was by 1.5 to 2 eV in our tests of three dioxides.", "The ground state's two gaps alone don't show whether spin–orbit coupling has inverted the bands.", "With spin–orbit coupling a gap in r²SCAN is usually too narrow, unless the bands are inverted, so it needn't be nearer the real one than the gap without.", "r²SCAN can choose the wrong magnetic order, or give one to a crystal that really has none."], "values": {"mean_charges_e": {"Ba": 1.58, "Am": 2.06, "Sb": 3.01, "O": -1.37}, "mean_basin_volumes_Å3": {"Ba": 23.3, "Am": 16.8, "Sb": 8.9, "O": 14.1}}, "structure": {"cell": {"a": 6.087, "c": 14.668}, "sites": [["Ba", "6c", 0, 0, 0.2513], ["Am", "3a", 0, 0, 0], ["Sb", "3b", 0, 0, 0.5], ["O", "18f", 0.0266, 0.4715, 0.245]], "relaxed_in": "r²SCAN", "starting_structure": "a guess, made by putting other elements into another crystal's structure, with its cell estimated from like compounds, by learned potentials and a fit to DFT's volumes"}, "ground_state": {"method": "r²SCAN", "program": "our DFT code", "energy_above_hull_meV_per_atom": 0, "magnetic_order": "ferromagnetic"}, "run_times": {"this_property": ["Our DFT code, r²SCAN single point with Bader charges (10 atoms, 8×8×8 k-mesh, spin-polarised): 53 s on 16 vCPUs (Intel Xeon)."]}}